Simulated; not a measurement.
{"formula": "CaIrO3", "space_group": "R-3c", "property": "plasma frequency and Fermi velocity", "method": {"name": "r²SCAN", "program": "The DFT code and BoltzTraP2 26.3.1", "known_error": "In our tests on 28 metals, its plasma frequencies missed the measured ones by 13% in the median and were mostly too high, most of all in the magnets Fe and FeSn, at 1.7 and 2.6 times the measured."}, "notes": ["BoltzTraP2 interpolated the bands from 489 irreducible k-points. The sums over the Fermi surface are at 300 K, without spin–orbit coupling. The plasma frequency is Drude's, unscreened. All electrons are taken to have one mean free path λ, which isn't calculated. Correlations that make electrons heavier are left out.", "These are the figures of the magnetic order that is given, and can change much with that order.", "The remaining notes are on the crystal's structure and ground state.", "Without a U, r²SCAN can turn an insulating oxide or halide with moments into a metal.", "The magnetic orders were compared without spin–orbit coupling, which is strong on Ir, and can change which is lowest.", "r²SCAN can give a metal moments that are too large, or that the real one lacks, and can choose the wrong order."], "caution": "The crystal's structure or ground state is in some doubt; see the notes after the results.", "values": {"plasma_frequency_eV": 2.29, "rms_fermi_velocity_1e5_m_per_s": 2.72, "resistivity_times_mean_free_path_1e-16_ohm_m2": 26.8, "lowest_plasma_frequency_eV": 2.06, "highest_plasma_frequency_eV": 2.39, "resistivity_times_mean_free_path_along_best_axis_1e-16_ohm_m2": 24.8, "resistivity_times_mean_free_path_along_worst_axis_1e-16_ohm_m2": 32.0, "spin_polarisation_of_current_percent": -100}, "structure": {"cell": {"a": 5.583, "c": 12.789}, "sites": [["Ca", "6a", 0, 0, 0.25], ["Ir", "6b", 0, 0, 0], ["O", "18e", 0.4029, 0, 0.25]], "relaxed_in": "r²SCAN", "starting_structure": "a calculated one from the Open Quantum Materials Database"}, "ground_state": {"method": "r²SCAN", "program": "dft", "energy_above_hull_meV_per_atom": 81, "magnetic_order": "ferromagnetic"}, "notes_on_the_results": {"notes": ["The plasma frequency is 2.39 eV in the ab plane and 2.06 along c, with a root mean square of 2.29.", "The resistivity times λ is 24.8 × 10⁻¹⁶ Ω m² in the ab plane and 32.0 along c, with a harmonic mean of 26.8.", "The mean plasma frequency is 0.05 eV for the majority spin and 2.29 eV for the minority spin, which add in squares. In these sums the two spins have 0.00 and 0.31 states per eV and atom. With one relaxation time, the current's spin polarisation is 100%, in favour of the minority spin.", "The remaining notes are on the crystal's structure and ground state.", "The crystal lies 81 meV per atom above another structure of this formula, a measured one (COD 9010357) in space group Cmcm.", "The Ir ions lie on a symmetry axis and, by a rough count from the net moment, may have their d level partly filled, and no run started from a Jahn–Teller distortion that alternates from ion to ion. So r²SCAN could have missed a gap that needs such a distortion, or an order of the orbitals or charges.", "Spin–orbit coupling takes the ground state's density of states at the Fermi level from 0.32 to 0.24 per eV per atom.", "Spin–orbit coupling takes the ground state's largest spin moment from 0.47 to 0.23 μB."]}, "run_times": {"this_property": ["r²SCAN single point with band energies, 5 runs (10 atoms, 1,024 k-points, spin-polarised): from 12 s (bands at 77 k-points) to 22 s (bands at 320 k-points) on 16 vCPUs, summing to 91 s.", "BoltzTraP2, band interpolation and Boltzmann transport, 3 runs (10 atoms, 9 bands): from 5 s (77 irreducible k-points) to 6 s (489 irreducible k-points) on 4 vCPUs (AMD EPYC), summing to 16 s.", "Together these used 25 vCPU-minutes."]}}